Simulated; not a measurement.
{"formula": "Mo2AlGe3", "space_group": "P1", "property": "plasma frequency and Fermi velocity", "method": {"name": "r²SCAN", "program": "The DFT code and BoltzTraP2 26.3.1", "known_error": "In our tests on 28 metals, its plasma frequencies missed the measured ones by 13% in the median and were mostly too high, most of all in the magnets Fe and FeSn, at 1.7 and 2.6 times the measured."}, "notes": ["BoltzTraP2 interpolated the bands from 1142 irreducible k-points. The sums over the Fermi surface are at 300 K, without spin–orbit coupling. The plasma frequency is Drude's, unscreened. All electrons are taken to have one mean free path λ, which isn't calculated. Correlations that make electrons heavier are left out."], "structure": {"cell": {"a": 4.816, "b": 4.818, "c": 13.39, "alpha": 90.01, "beta": 90.24, "gamma": 119.98}, "sites": [["Mo", "1a", 0, 0, 0], ["Mo", "1a", -0.0009, 0.9955, 0.4964], ["Mo", "1a", 0.4988, 0.4967, 0.3363], ["Mo", "1a", 0.5009, 0.4981, 0.8367], ["Mo", "1a", 0.9979, 0.4966, 0.6631], ["Mo", "1a", 0.998, 0.5002, 0.1666], ["Al", "1a", 0.171, 0.8308, 0.8322], ["Al", "1a", 0.6604, 0.8332, 0.1658], ["Al", "1a", 0.6638, 0.831, 0.6683], ["Ge", "1a", 0.1689, 0.8314, 0.332], ["Ge", "1a", 0.3263, 0.1607, 0.6694], ["Ge", "1a", 0.3324, 0.1709, 0.166], ["Ge", "1a", 0.3384, 0.6795, 0.9996], ["Ge", "1a", 0.3415, 0.6733, 0.5022], ["Ge", "1a", 0.6604, 0.3233, 0.5015], ["Ge", "1a", 0.6688, 0.331, 0.9993], ["Ge", "1a", 0.8246, 0.1583, 0.3311], ["Ge", "1a", 0.833, 0.1623, 0.8307]], "relaxed_in": "r²SCAN", "starting_structure": "a calculated one from the Materials Project"}, "values": {"plasma_frequency_eV": 2.16, "rms_fermi_velocity_1e5_m_per_s": 3.09, "resistivity_times_mean_free_path_1e-16_ohm_m2": 35.5, "lowest_plasma_frequency_eV": 2.01, "highest_plasma_frequency_eV": 2.36, "resistivity_times_mean_free_path_along_best_axis_1e-16_ohm_m2": 29.9, "resistivity_times_mean_free_path_along_worst_axis_1e-16_ohm_m2": 40.1}, "ground_state": {"method": "r²SCAN", "program": "dft", "energy_above_hull_meV_per_atom": 16, "magnetic_order": "none"}, "notes_on_the_results": {"notes": ["The plasma frequency is 2.36 eV at 5° from the normal to the ab plane, 2.11 at 7° from [1−10] and 2.01 at 8° from [110], with a root mean square of 2.16. On their own k-mesh, these sums have 0.28 states per eV and atom at the Fermi level.", "The resistivity times λ is 29.9 × 10⁻¹⁶ Ω m² at 2° from the normal to the ab plane, 38.4 at 7° from [1−10] and 40.1 at 7° from [110], with a harmonic mean of 35.5."]}, "run_times": {"this_property": ["r²SCAN single point with band energies, 5 runs (18 atoms, 192 k-points): from 28 s (bands at 152 k-points) to 1.8 min (bands at 1,142 k-points) on 16 vCPUs (AMD EPYC), summing to 5.3 min.", "BoltzTraP2, band interpolation and Boltzmann transport, 3 runs (18 atoms, 6 bands): from 4 s (152 irreducible k-points) to 7 s (1,142 irreducible k-points) on 4 vCPUs (Intel Xeon), summing to 15 s.", "Together these used 86 vCPU-minutes."]}}